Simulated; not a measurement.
{"formula": "Y4N2S3", "space_group": "Pnnm", "property": "point defect", "of": {"defect": "Y vacancy", "site": ["Y", "4g", 0.2849, 0.1552, 0]}, "method": {"name": "HSE06 supercell at one k-point, with the atoms held where r²SCAN left them after a search in PBEsol, and corrected for its size", "program": "VASP 6.6.1, with our DFT code for the band gap and the permittivities, and pydefect 0.10.1 for the correction"}, "notes": ["At a charge of −1 or above, the vacancy's holes can bond the anions around it in many ways. So further starting structures brought those anions together, or moved one towards the empty site. The most promising new structures, if any, were also relaxed in r²SCAN, and count where it finds them clearly lower. A still lower one isn't ruled out.", "Only the nearest neighbours are listed, so longer bonds may be left out.", "The remaining notes are on the crystal's structure and ground state.", "The gap in r²SCAN is typically 20 to 30% too narrow, by our tests."], "caution": "Some of these results are doubtful; see the notes after them.", "values": {"host_band_gap_eV": 2.13, "stable_charges": [1, -1, -3], "transition_levels": [{"charges": "+1/-1", "above_valence_band_eV": 1.46, "below_conduction_band_eV": 0.66}, {"charges": "-1/-3", "above_valence_band_eV": 1.78, "below_conduction_band_eV": 0.34}]}, "structure": {"cell": {"a": 6.567, "b": 14.654, "c": 3.807}, "sites": [["Y", "4g", 0.213, 0.4366, 0], ["Y", "4g", 0.2849, 0.1552, 0], ["N", "4g", 0.1231, 0.5835, 0], ["S", "2a", 0, 0, 0], ["S", "4g", 0.2974, 0.7972, 0]], "relaxed_in": "r²SCAN", "starting_structure": "a calculated one from the Materials Project"}, "ground_state": {"method": "r²SCAN", "program": "our DFT code", "energy_above_hull_meV_per_atom": 42, "magnetic_order": "none"}, "notes_on_the_results": {"notes": ["Charges from +1 to −3 were calculated, in a supercell of 72 atoms whose images lie 10.1 Å apart. There, at one mean-value k-point, away from Γ, VASP relaxed 39 defect structures with PBEsol, and then, with r²SCAN, the best at each charge that the defect held. A relaxation stops, often at its first step in the second functional, once it is predicted to gain under 4 meV more in the first or 8 meV in the second, and that gain is counted. One that runs out of steps may have up to 50 meV left. The size correction (after Kumagai and Oba) uses a static permittivity of 14.9 to 16.5 by axis. Of two sites it is on the one that is lowest at a charge of −3, by 0.56 eV in PBEsol. Its other charges were started only there, and on another site its levels may differ.", "VASP then ran HSE06 on five of the defect's structures and on the perfect cell, with the atoms held. Those are the states that were stable in r²SCAN or might become so, and the hybrid hasn't tested any other charge. The valence-band top is the perfect cell's highest level, moved by r²SCAN's step from its k-point to the true top, and the gap of 2.1 eV is HSE06's by our DFT code.", "As the Fermi level rises through the gap, the defect's charge goes from +1 to −1, then −3. (+1/−1) lies 1.46 eV above the valence-band top and 0.66 eV below the conduction-band bottom. It takes more than one electron at once (negative U), and there the charge 0 lies 0.42 eV higher. (−1/−3) lies 1.78 eV above the valence-band top and 0.34 eV below the conduction-band bottom. It takes more than one electron at once (negative U), and there the charge −2 lies 0.69 eV higher.", "Counting from the valence-band top, the study from r²SCAN's energies, in the same gap, has (+1/−1) at 1.41 eV; (−1/−3) at 1.74 eV.", "At a charge of −3, its 2 nearest N (at first 2.26 Å away) move about 0.45 Å outwards. At a charge of −1, one N atom nearby moves 1.6 Å away from the site, and then has 1 N at 1.50 Å. At a charge of +1, one N atom nearby moves 1.9 Å away from the site, and then has 1 N at 1.50 Å, while one other N atom moves 1.9 Å away from the site, and 4 atoms have between them formed 2 N–N bonds of 1.50 Å.", "At a charge of 0, HSE06 leaves a force of 0.9 eV/Å, net of any in the perfect cell, on an atom of a localised state that misses being stable by 0.42 eV, so that state might gain up to some tenths of an eV by relaxing.", "The remaining notes are on the crystal's structure and ground state.", "The crystal lies 42 meV per atom above another structure of this formula, one from the Materials Project in space group C2/m."], "on_the_method": {"known_error": "This sort of defect wasn't checked systematically, but donors' levels deeper than 0.1 eV were 0.3 eV from measured ones on average, and anion vacancies' 0.5 eV."}}, "run_times": {"this_property": ["Our DFT code, r²SCAN single point (18 atoms, 24 k-points): 20 s on 4 vCPUs (Intel Xeon).", "Our DFT code, HSE06 single point with band energies (18 atoms, 40 k-points, bands at 3 k-points): 3.3 min on 16 vCPUs (Intel Xeon).", "Our DFT code, r²SCAN single point with band energies (18 atoms, 64 k-points, bands at 4 k-points): 29 s on 4 vCPUs (Intel Xeon).", "Our DFT code, r²SCAN DFPT Γ-point phonons, permittivity and Born charges with their ground state (18 atoms, 40 k-points, further k-points of its own for the field's response): 53 s on 16 vCPUs (Intel Xeon).", "pydefect, finite-size charge corrections, 43 runs: 2 to 3 s each on 4 vCPUs, summing to 92 s.", "Its runs, timed or not, include those on the perfect crystal, and the semilocal search for the defect's structures."]}}